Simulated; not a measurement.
{"formula": "ScZr2In", "space_group": "I4/mmm", "property": "a calculation that gave no result", "of": {"calculation": "magnetocrystalline anisotropy", "settings": {"functional": "r2SCAN", "self-consistent": false}}, "method": {"name": "magnetocrystalline anisotropy, for the crystal as relaxed in r²SCAN", "program": "dft"}, "caution": "The crystal's structure or ground state is in some doubt; see the notes after the results.", "structure": {"cell": {"a": 4.367, "c": 9.447}, "sites": [["Sc", "2a", 0, 0, 0], ["Zr", "4d", 0, 0.5, 0.25], ["In", "2b", 0, 0, 0.5]], "relaxed_in": "r²SCAN", "starting_structure": "a calculated one from the Alexandria database"}, "ground_state": {"method": "r²SCAN", "program": "dft", "energy_above_hull_meV_per_atom": 30, "magnetic_order": "antiferromagnetic"}, "notes_on_the_results": {"notes": ["The anisotropy is not settled, since the spins' response to spin–orbit coupling could not be solved.", "The remaining notes are on the crystal's structure and ground state.", "DFT often gives a metal weak moments that the real one lacks, so this one's may not be real."]}, "run_times": {"this_calculation": ["r²SCAN single point with force-theorem magnetic anisotropy, stopped by an error (8 atoms, 216 k-points, spin-polarised): 20 s on 16 vCPUs (AMD EPYC)."]}}